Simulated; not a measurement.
{"formula": "SrIn2Ga2", "space_group": "I4/mmm", "property": "optical response and colour of a metal", "method": {"name": "r²SCAN", "program": "dft", "known_error": "In our tests on 21 metals, its reflectance near 633 nm missed the measured one by 4 percentage points in the median, but by 19 to 28 in copper, TiN and AuAl₂, and in an earlier test by 38 in VN."}, "notes": ["The spectrum is that of independent particles, without local fields or spin–orbit coupling. The free electrons' damping isn't calculated, but taken as 0.1 eV. The transitions between bands are smeared by 0.1 eV, and their lifetimes, which would smooth peaks and dips, are left out.", "A reflectance is a flat surface's at normal incidence, and the colour is that of its mirror reflection in daylight. They and ε are means over polarisations. The film is free-standing and has that mean ε, and the sunlight is AM1.5G. The sphere is far smaller than the wavelength, and a value for a range is a mean over photon energy.", "The lowest plasmon is taken as the first energy at which ε₁ rises through zero with an ε₂ under 2, or under 5 if that zero is sharp. The strongest peak of energy loss can lie far higher. Over 8 eV ε₁ often grazes zero, so the plasmon can be many eV wide, and another zero could have counted. Its energy hasn't been tested against measurement."], "values": {"unscreened_plasma_energy_of_free_electrons_eV": 4.49, "least_unscreened_plasma_energy_over_polarisations_eV": 3.04, "polarisation_of_plasmon_and_onset": "across c", "lowest_plasmon_eV": 11.88, "interband_onset_eV": null, "reflectance_percent": {"450 nm": 65, "550 nm": 62, "633 nm": 60, "650 nm": 60}, "permittivity_at_633_nm": {"ε1": 0.43, "ε2": 30}, "interband_ε2": {"0.5 eV": 49, "0.75 eV": 22, "1 eV": 21, "1.25 eV": 25, "1.5 eV": 30, "2 eV": 30, "3 eV": 17, "5 eV": 4.0}, "colour_CIELAB": {"L*": 83, "a*": -2, "b*": -2, "C*": 3}, "sunlight_absorbed_by_an_opaque_piece_percent": 37, "daylight_through_a_10_nm_film_percent": 14, "width_of_hyperbolic_range_eV": 0.11, "absorption_of_a_small_sphere_in_water_um2_per_um3": {"400 to 700 nm": 10, "700 to 1350 nm": 4.6}, "mean_interband_ε2_from_800_to_2500_nm": 26}, "structure": {"cell": {"a": 4.682, "c": 11.247}, "sites": [["Sr", "2a", 0, 0, 0], ["In", "4d", 0, 0.5, 0.25], ["Ga", "4e", 0, 0, 0.3899]], "relaxed_in": "r²SCAN", "starting_structure": "a calculated one from the Alexandria database"}, "ground_state": {"method": "r²SCAN", "program": "dft", "energy_above_hull_meV_per_atom": 3, "magnetic_order": "none"}, "notes_on_the_results": {"notes": ["The free electrons' plasma energy is 4.49 eV (5.1 across c and 3.0 along c). The plasmon is given for light polarised across c, where the crystal conducts best. That polarisation's ε₁ first rises through zero at 1.38 eV, but with an ε₂ of 20 that is too damped to count as a plasmon. The lowest zero that is sharp, or has little loss, is the plasmon at 11.88 eV.", "Up to 8 eV, the mean ε₂ of the transitions between bands has a local peak of 32 at 1.7 eV. For light polarised across c, the ε₂ of the transitions between bands is already over 1 at 0.3 eV, the lowest energy that is looked at, so no onset is given. A clear window, in which it stays under 1 just above the plasmon, is looked for only where the plasmon lies under 5 eV.", "The absorption of a small sphere of it in water has no strong, clear peak between 0.5 and 5 eV, but rises to 99 μm² per μm³ by 5 eV. The sphere's plasmon needs ε₁ near −3.5 and a small ε₂.", "From 0.77 eV to 0.88 eV the crystal is hyperbolic: ε₁ is negative for one polarisation and positive for another, and in both larger in size than ε₂. The loss matters least at 0.83 eV, where ε is −33 + 27i across c and 21 + 18i along c. Its lower end is set by the positive ε₁, and just beyond it ε is 18 + 18i along c. Its upper end is set by the negative ε₁, and just beyond it ε is −26 + 27i across c."]}, "run_times": {"this_property": ["r²SCAN single point with independent-particle optics (5 atoms, 512 k-points, 40 empty bands, k·p interpolation between the k-points): 3.0 min on 4 vCPUs (AMD EPYC)."]}}